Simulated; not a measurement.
{"formula": "LaMoN3", "space_group": "P2_1/m", "property": "effective masses", "method": {"name": "r²SCAN without spin–orbit coupling or phonons, as the bare bands' conductivity masses, averaged over each edge's carriers at 300 K", "program": "The DFT code and BoltzTraP2 26.3.1", "known_error": "In our tests against HSE06 with spin–orbit coupling, r²SCAN's mean masses were 8% off for the electrons of 12 semiconductors and 13% off for the holes of nine, which were mostly too light."}, "notes": ["A carrier's mass is the harmonic mean over directions.", "The distance to the next band is the least at one k-point, among the states within 0.1 eV of the edge.", "Coordinates of k are in the reciprocal axes of the conventional cell.", "The remaining notes are on the crystal's structure and ground state.", "The gap in r²SCAN is typically 20 to 30% too narrow, by our tests."], "structure": {"cell": {"a": 5.816, "b": 3.893, "c": 7.88, "beta": 109.04}, "sites": [["La", "2e", 0.2452, 0.25, 0.191], ["Mo", "2e", 0.1437, 0.25, 0.6679], ["N", "2e", 0.0403, 0.25, 0.865], ["N", "2e", 0.4653, 0.25, 0.734], ["N", "2e", 0.9753, 0.25, 0.3901]], "relaxed_in": "r²SCAN", "starting_structure": "a calculated one from the Materials Project"}, "values": {"electron_mass_mₑ": 1.2, "electron_masses_by_direction_mₑ": {"along b": 0.83, "at 19° from the normal to the bc plane": 0.98, "at 19° from c": 3.8}, "electron_density_of_states_mass_mₑ": 1.4, "effective_density_of_conduction_states_at_300_K_per_cm3": 4e+19, "conduction_bottom_at": "Γ", "distance_to_the_next_conduction_band_eV": 0.56, "hole_mass_mₑ": 1.4, "hole_masses_by_direction_mₑ": {"along c": 1.1, "along b": 1.2, "normal to the bc plane": 2.4}, "hole_density_of_states_mass_mₑ": 4.2, "effective_density_of_valence_states_at_300_K_per_cm3": 2.1e+20, "valence_top_at": "near k = (0.29, 0.3, −0.52)", "distance_to_the_next_valence_band_eV": 0.29}, "ground_state": {"method": "r²SCAN", "program": "dft", "energy_above_hull_meV_per_atom": 31, "magnetic_order": "none"}, "notes_on_the_results": {"notes": ["The valence band comes within 0.02 eV of its top at Γ too.", "The remaining notes are on the crystal's structure and ground state.", "The crystal lies 31 meV per atom above another structure of this formula, one from the Materials Project in space group C2/c."]}, "run_times": {"this_property": ["r²SCAN single point with band energies, 2 runs (10 atoms, 60 k-points): 8 s (bands at 1 k-point) and 16 s (bands at 95 k-points) on 4 vCPUs (AMD EPYC).", "r²SCAN single point with band energies, 4 runs (10 atoms, 60 k-points): from 7 s (bands at 283 k-points) to 12 s (bands at 320 k-points) on 16 vCPUs (AMD EPYC), summing to 37 s.", "BoltzTraP2, band interpolation and Boltzmann transport (10 atoms, 3 bands, 609 irreducible k-points): 6 s on 4 vCPUs (AMD EPYC).", "Together these used 12 vCPU-minutes."]}}